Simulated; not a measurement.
{"formula": "CuH10C10P2O2I", "space_group": "C2", "property": "piezoelectric response", "method": {"name": "r²SCAN+rVV10, from the Berry phases and stresses of strained cells, the Born charges and the vibrations at Γ, at 0 K, with the response to a field in r²SCAN", "program": "dft", "known_error": "In our tests of r²SCAN on three crystals like wurtzite, d₃₃ was 2 to 20% from the measured one, and a soft crystal's coefficients, or those whose electrons' and atoms' parts largely cancel, can be much further off."}, "notes": ["The H nuclei's zero-point motion is left out, and can change the response greatly where a hydrogen bond is short or a group of atoms turns easily.", "The coefficients are the independent ones of one domain, in Voigt's notation, with x along a and y in the plane of a and b. e is for a held strain, and d for a free crystal. Both change sign in the inverted crystal.", "The values leave out spin–orbit coupling.", "The remaining notes are on the crystal's structure and ground state.", "r²SCAN binds monovalent Cu in halides too weakly against divalent Cu and the metal, by 0.3 to 0.5 eV for each Cu atom in our tests against measurement. So it makes the real CuCl, CuBr and CuI unstable, and halides with less Cu too stable.", "r²SCAN+rVV10 puts Cu's and Ag's filled d levels too high, so such a compound's gap is typically 0.6 to 1.1 eV too narrow, and can close."], "caution": "Some of these results are doubtful; see the notes after them.", "structure": {"cell": {"a": 21.268, "b": 7.343, "c": 4.028, "beta": 91.37}, "sites": [["Cu", "2a", 0, 0.0002, 0], ["H", "4c", 0.0609, 0.4568, 0.1776], ["H", "4c", 0.12, 0.8647, 0.6324], ["H", "4c", 0.1587, 0.6186, 0.0729], ["H", "4c", 0.2458, 0.1655, 0.604], ["H", "4c", 0.2475, 0.4727, 0.809], ["C", "4c", 0.0986, 0.3865, 0.0533], ["C", "4c", 0.1538, 0.0985, 0.7557], ["C", "4c", 0.1542, 0.4774, 0.9945], ["C", "4c", 0.2045, 0.2165, 0.7267], ["C", "4c", 0.2049, 0.3948, 0.8417], ["P", "4c", 0.0849, 0.1631, 0.9502], ["O", "4c", 0.1604, 0.9279, 0.6308], ["I", "2b", 0, 0.7652, 0.5]], "relaxed_in": "r²SCAN+rVV10", "starting_structure": "a measured one from the Crystallography Open Database"}, "values": {"largest_longitudinal_e_C_per_m2": 0.11, "largest_longitudinal_d_pC_per_N": 5.2, "largest_shear_d_pC_per_N": null, "size_of_hydrostatic_d_pC_per_N": 3.1, "largest_longitudinal_g_mV_m_per_N": 139, "largest_thickness_coupling_k2_percent": null, "largest_shear_thickness_coupling_k2_percent": null, "largest_clamped_film_e31f_C_per_m2": 0.05, "largest_harvesting_figure_GPa": 0.07, "e_C_per_m2": {"e14": 0.01, "e16": -0.09, "e21": -0.04, "e22": -0.06, "e23": -0.03, "e25": 0.02, "e34": -0.02, "e36": 0.02}, "d_pC_per_N": null, "elastic_constants_GPa": {"C11": 19.4, "C12": 10.4, "C13": 9.5, "C22": 16.4, "C23": 9.6, "C33": 19.5, "C44": 3.4, "C55": 4.5, "C66": 8.8, "C15": -4.8, "C25": -1.1, "C35": -0.7, "C46": -1.9}}, "ground_state": {"method": "r²SCAN+rVV10", "program": "dft", "energy_above_hull_meV_per_atom": 258, "magnetic_order": "none"}, "notes_on_the_results": {"notes": ["Strain coefficients, for a free crystal, as calculated but too unsure to count: d₁₄ = −2.7, d₁₆ = −10.9, d₂₁ = 1.0, d₂₂ = −4.3, d₂₃ = 0.3, d₂₅ = 3.7, d₃₄ = −3.7 and d₃₆ = 2.0 pC/N.", "The longitudinal e is largest in size along (x, y, z) = (−0.69, −0.69, 0.22), at +0.11 C/m². Of that, +0.01 comes from the electrons with the atoms held, and +0.10 from the atoms' shifts.", "The coupling k² of a plate's longitudinal thickness vibration is too unsure to count as a result, since a strain or a vibration is so soft that a small error in its stiffness would change it by more than a quarter. A shear thickness vibration's k² is too unsure to count as a result, since a small error in the forces would change it by more than a quarter.", "In a film that its substrate holds in the plane, the transverse coefficient e₃₁,f, which is the charge on its faces for a stretch in the plane, is up to 0.05 C/m² in size, with the film's normal along (x, y, z) = (−0.74, 0.65, 0.15). With that normal, e₃₁,f is +0.05 C/m² for a stretch along (x, y, z) = (0.67, 0.74, 0.11), against +0.02 for one across that. Of the +0.05, +0.09 comes from the electrons with the atoms held, and −0.04 from the atoms' shifts. The harvesting figure e₃₁,f²/ε is up to 0.07 GPa, with the normal along (x, y, z) = (−0.74, 0.66, 0.14), where the film's relative permittivity is 4.3.", "The strain coefficients d are too unsure to count one by one, since together they would change by more than a quarter with C₁₁, C₂₂, … C₆₆ each 1 GPa stiffer and the vibrations stiffer by their likely error. Most of that change comes from the vibrations, the lowest of which is at 44 cm⁻¹. So stiffened, the largest shear coefficient would be 7.4 pC/N. The largest longitudinal d is less sensitive, and is 5.2 pC/N in size, with the field along (x, y, z) = (−0.64, 0.76, 0.14). A plate's largest voltage coefficient g is less sensitive, and is 139 mV m/N in size, with the field along (x, y, z) = (−0.61, 0.79, 0.10). The hydrostatic coefficient, which is the polarisation that an equal pressure on all sides gives, is less sensitive, and is 3.1 pC/N in size. The least principal strain coefficient for a field along the polar axis is too unsure to count as a result, since a small error in the forces would change it by more than a quarter.", "Those oversensitive figures came out as follows: the longitudinal k² 1.2%, the shear k² 2.5%, the largest shear coefficient 10.9 pC/N and the least principal strain coefficient −2.5 pC/N."]}, "run_times": {"this_property": ["r²SCAN+rVV10 finite-difference Γ-point phonons with their ground state (26 atoms, 48 k-points): 6.0 min on 16 vCPUs (AMD EPYC).", "r²SCAN DFPT permittivity and Born charges with their ground state (26 atoms, 48 k-points, further k-points of its own for the field's response): 47 s on 16 vCPUs (AMD EPYC).", "r²SCAN+rVV10 single point with Berry-phase polarisation, 9 runs (26 atoms, 96 k-points): 11 to 17 s each on 16 vCPUs (AMD EPYC), summing to 2.2 min.", "Together these used 2.4 vCPU-hours."]}}